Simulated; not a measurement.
{"formula": "K5IrO6", "space_group": "C2/m", "property": "relaxed structure and formation energy", "method": {"name": "r²SCAN", "program": "Our DFT code, and our DFT code for spin–orbit coupling, in r²SCAN's locally collinear form", "known_error": "On oxides and halides in our tests, it missed measured formation enthalpies by 0.07 eV per atom and volumes by 1% on average. Its competing phases and elements may have used any of our builds. Put on one zero, their energies agreed within 0.13 meV per atom in nine of ten, but about one magnetic run in fifty ended in another state."}, "notes": ["A learned potential took the relaxation's first steps, and DFT finished it. No distortion of lower symmetry was looked for, except any that an order of spins or orbitals brings, so the crystal may be unstable against one.", "The values with spin–orbit coupling rest on a further run, with no atom moved and the spins started along c. All the others leave it out. In our tests on six compounds, our DFT code and VASP differed by 0.01 eV per atom on average in the coupling's effect on the formation energy.", "The hull is built from a list of measured and predicted phases of these elements, in the same method. Most of those were relaxed by a learned potential and then loosely by DFT, which in a few left the potential's cell as it was.", "In our tests the cohesive energies of 22 transition metals missed by 0.4 eV per atom on average, and a compound carries its elements' errors in proportion.", "A label such as K1 counts that element's sites, in the structure's order.", "The formation energy is relative to bcc K, fcc Ir and O₂ molecules.", "Our list of phases has no other structure of this formula, so none was compared.", "Its gap is called direct or indirect in the zone of the magnetic cell, which is twice as large as the crystal's primitive cell and folds its bands.", "The magnetic orders were compared without spin–orbit coupling, which is strong on Ir, and can change which is lowest.", "r²SCAN can choose the wrong magnetic order, or give one to a crystal that really has none."], "caution": "Some of these results are doubtful; see the notes after them.", "structure": {"cell": {"a": 6.342, "b": 10.876, "c": 6.154, "beta": 110.34}, "sites": [["K", "2a", 0, 0, 0], ["K", "4g", 0, 0.3312, 0], ["K", "4h", 0, 0.166, 0.5], ["Ir", "2d", 0, 0.5, 0.5], ["O", "4i", 0.3185, 0, 0.6897], ["O", "8j", 0.1892, 0.3743, 0.695]], "relaxed_in": "r²SCAN", "before_relaxation": {"source": "a calculated one from the Alexandria database", "space_group": "C2/m", "cell": {"a": 6.445, "b": 11.074, "c": 6.289, "beta": 110.82}, "sites": [["K", "2a", 0, 0, 0], ["K", "4g", 0, 0.3365, 0], ["K", "4h", 0, 0.1673, 0.5], ["Ir", "2d", 0, 0.5, 0.5], ["O", "4i", 0.3157, 0, 0.687], ["O", "8j", 0.1889, 0.3753, 0.6956]]}}, "values": {"formation_energy_eV_per_atom": -1.35, "energy_above_hull_meV_per_atom": 0, "cohesive_energy_eV_per_atom": 3.72, "band_gap_eV": 0.2, "gap_is_direct": true, "least_direct_gap_eV": 0.2, "density_g_per_cm3": 4.04, "volume_Å3_per_atom": 16.58, "magnetic_order": "antiferromagnetic", "kind_of_order_is_decided_in_this_method": true, "net_moment_μB_per_formula_unit": 0.0, "formation_energy_with_spin_orbit_eV_per_atom": -1.361, "band_gap_with_spin_orbit_eV": 0.26, "dimensions_of_bonding": 3, "is_polar": false, "nearest_neighbours_Å": {"Ir–O": 1.9, "K–O": 2.59}, "neighbours": {"K1": "6 O (4 at 2.59 and 2 at 3.23 Å)", "K2": "6 O (2 at 2.60, 2 at 2.61 and 2 at 3.14 Å)", "K3": "6 O (2 at 2.65, 2 at 2.66 and 2 at 2.68 Å)", "Ir": "6 O (2 at 1.90 and 4 at 1.94 Å) [IrO₆ octahedron]", "O1": "1 Ir at 1.90 Å and 5 K (2 at 2.61, 2 at 2.66 and 1 at 3.23 Å)", "O2": "1 Ir at 1.94 Å and 5 K (4 at 2.59 to 2.68 and 1 at 3.14 Å)"}, "shortest_distances_of_other_pairs_Å": {"K–K": 3.56, "K–Ir": 3.57}, "lowest_mixture_of_other_formulas": [{"formula": "K3IrO4", "space_group": "I4/mmm", "share_of_atoms": 0.667, "formation_energy_eV_per_atom": -1.39, "structure_is_from": "Alexandria"}, {"formula": "K2O2", "space_group": "Cmce", "share_of_atoms": 0.333, "formation_energy_eV_per_atom": -1.18, "structure_is_from": "the Materials Project"}], "energy_above_that_mixture_meV_per_atom": -30}, "notes_on_the_results": {"notes": ["The relaxed crystal is itself among the listed phases, one from Alexandria.", "In its magnetic order, a distortion strains the crystal by up to 0.4% and shifts atoms by up to 0.05 Å, which is averaged out in the structure that is given. Before that averaging, Ir has 6 O (2 at 1.90, 2 at 1.91 and 2 at 1.96 Å).", "Spin–orbit coupling changes the gap by at most a third, and on average narrows the direct gaps by under a third of the least one, so the bands are taken not to be inverted by it.", "Without a U, the gap in r²SCAN of a compound with moments on an open d shell can be several times too narrow.", "The two runs' gaps are 0.26 eV with the coupling and 0.21 eV without it. The gap with the coupling is given as it stands, so its difference from the ground state's own gap includes the change of PAW data. The spins' common axis was held where it started, and another may be lower in energy.", "With spin–orbit coupling, Ir's spin density can point many ways within each atom, and r²SCAN has no unique form for that. The run with it takes the locally collinear form, which follows the spin's direction at each point. The gap and Ir's spin can depend strongly on that choice, and on the code. The projected form, which is our DFT code's default and takes only the spin along one axis, tends to give narrower gaps, and the multicollinear form wider ones. None is known to be the most accurate. We haven't tested this form's energies or densities of states against another code."]}, "run_times": {"relaxation_and_ground_state": ["The learned potential PET-MAD, first guess at the structure, which DFT may not use (12 atoms): 13 s on 4 vCPUs (AMD EPYC).", "Our DFT code, r²SCAN single point, 5 runs (12 atoms): from 19 s (60 k-points, spin-polarised) to 27 s (96 k-points, spin-polarised, light settings) on 4 vCPUs (Intel Xeon), summing to 2.0 min.", "Our DFT code, r²SCAN single point, 11 runs (spin-polarised): from 8 s (24 atoms, 48 k-points, light settings) to 46 s (24 atoms, 240 k-points) on 16 vCPUs (AMD EPYC), summing to 3.1 min.", "Our DFT code, r²SCAN relaxation, 3 runs (spin-polarised): from 28 s (24 atoms, 108 k-points, 5 steps) to 32 s (24 atoms, 108 k-points, 4 steps) on 16 vCPUs, summing to 91 s.", "Our DFT code, r²SCAN single point with band energies, 3 runs (24 atoms, 108 k-points, spin-polarised): from 18 s (bands at 30 k-points) to 1.7 min (bands at 98 k-points) on 16 vCPUs, summing to 2.9 min.", "Our DFT code, r²SCAN single point with band energies (24 atoms, 32 k-points, bands at 15 k-points, spin-polarised): 25 s on 16 vCPUs (Intel Xeon).", "Our DFT code, r²SCAN+SOC single point with band energies (24 atoms, 32 k-points, bands at 15 k-points, with a search for the band edges over many further k-points): 5.4 min on 16 vCPUs (Intel Xeon).", "Together these used 3.7 vCPU-hours."]}}